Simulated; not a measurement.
{"molecule": "YH(NMe2)2", "what": "The cross section and rate for the ionisation of bis(dimethylamido)hydridoyttrium by electrons, with its polarisability, in the gas", "formula": "C4H13N2Y", "ligands": {"NMe2": "dimethylamido"}, "about": "Each species is calculated as one molecule in vacuum, in its lowest form found. Molecules are chosen to fill series, and some have never been made.", "series": ["The ions of MH(NMe2)2, in the gas", "The ions of Y(NMe2)2X, in the gas", "The ions of YHX2, in the gas", "The ions of YH₃₋ₙ(NMe2)ₙ, in the gas"], "method": {"structure": "The lowest form found of the neutral, a singlet, from starts that the learned potential OrbMol-v2 proposed. It was relaxed in ωB97X-D3(BJ), in PySCF.", "cross_section": "The binary-encounter-Bethe (BEB) model of Kim and Rudd (Phys. Rev. A 50, 3954), a formula with no fitted constant, on the binding and kinetic energies of Hartree–Fock orbitals from PySCF 2.15.1. Those are in def2-TZVP. The level with the largest share (68%) of the orbital that ωB97X-D3(BJ)'s ion lacks is moved to ωB97M-V's vertical ionisation energy, as is any that lies above that, and the others keep Hartree–Fock's energies, which are often too deep. The rates depend strongly on those levels, so they're rougher than the peak. It's the total over all the ions that a collision gives, but leaves out excitation followed by autoionisation. Orbitals of like energies are listed together. Atoms beyond Ne have that basis uncontracted, and SBKJC core potentials, after Huo and Kim (Chem. Phys. Lett. 319, 576). Ionisation from those cores is left out.", "on_G₀W₀'s_levels": "The same sum, on ωB97X-D3(BJ)'s orbitals in that basis, with their binding energies from PySCF's G₀W₀ (density-fitted, by analytic continuation), and with no level moved. Each estimates a band of the photoelectron spectrum, without spin–orbit coupling, though beyond about 20 eV a real band often breaks up into satellites. Levels that DFT puts deeper than 40 eV only keep DFT's energies, and are marked so. A level's make-up is Löwdin's, in the free atoms' orbitals.", "dipole_and_polarisability": "ωB97M-V without its VV10 term, in PySCF, with all electrons in x2c-TZVPPall and diffuse functions. The polarisability is the electronic part alone, from the dipole in small static fields."}, "checks_against_measurements": ["On 1 measured peak cross section of a transition metal's compound, BEB on Hartree–Fock's levels is off by 0.30 Å² (2.0%), but that is too few to judge. BEB on G₀W₀'s levels is off by 9.7%.", "The rates, and the cross sections away from the peak, aren't checked.", "On 23 measured first photoelectron bands of transition metals' compounds (mostly closed shells), G₀W₀ is off by a mean of 0.25 eV (2.6%) and at most 0.7 eV, which passes the limit of 5% that was set beforehand. Their deeper levels aren't checked.", "On 16 measured polarisabilities (of hydrides, halides, three metallocenes and OsO4), ωB97M-V is off by a mean of 0.31 Å³ (3.6%), which passes the limit of 6% that was set beforehand, as do its trends. It had no case like this one, so this counts as unchecked."], "vertical_ionisation_energy_eV": {"ωB97M-V": 7.81, "PBE0-D3(BJ)": 7.37, "r²SCAN-D4": 7.12, "B2GP-PLYP-D3(BJ)": 7.8, "CCSD(T)": 7.87}, "Hartree–Fock_orbitals_[binding_eV,kinetic_eV,electrons]": [[8.8, 38.6, 2, "moved to the ionisation energy"], [9.1, 37.9, 2], [9.6, 14.7, 2], [11.7, 42.1, 4], [13.7, 33.7, 4], [14.4, 27.2, 4], [16.0, 33.5, 4], [16.4, 26.5, 6], [16.9, 27.2, 2], [22.0, 39.7, 4], [25.5, 36.6, 4], [31.2, 46.2, 4], [35.2, 36.0, 6], [60.1, 24.3, 2], [305.9, 436.0, 8], [421.9, 601.9, 4]], "BEB_cross_section_Å²": {"8 eV": 0.0376, "10 eV": 0.705, "12 eV": 1.9, "15 eV": 4.05, "20 eV": 8.44, "30 eV": 14.7, "50 eV": 19.8, "70 eV": 20.8, "100 eV": 20.2, "200 eV": 15.9, "500 eV": 9.31, "1000 eV": 5.64}, "its_peak": {"eV": 73, "Å²": 20.8}, "BEB_rate_coefficient_for_Maxwellian_electrons_m³_per_s": {"kT = 2 eV": {"value": 9.8e-16, "with_the_methods'_highest_and_lowest_ionisation_energies": [9.6e-16, 1.3e-15]}, "kT = 3 eV": {"value": 6.1e-15, "with_the_methods'_highest_and_lowest_ionisation_energies": [6.1e-15, 7.1e-15]}, "kT = 5 eV": {"value": 3.3e-14, "with_the_methods'_highest_and_lowest_ionisation_energies": [3.3e-14, 3.6e-14]}, "kT = 10 eV": {"value": 1.5e-13, "with_the_methods'_highest_and_lowest_ionisation_energies": [1.5e-13, 1.6e-13]}}, "on_G₀W₀'s_levels": {"G₀W₀_levels_[binding_eV,kinetic_eV,electrons,make-up]": [[8.0, 39.6, 2, "71% N 2p"], [8.3, 38.7, 2, "63% N 2p"], [8.9, 15.5, 2, "66% H 1s"], [10.6, 43.5, 4, "48% N 2p"], [12.9, 34.1, 4, "52% C 2p, 32% H 1s"], [13.7, 27.8, 4, "59% C 2p, 38% H 1s"], [14.9, 34.7, 4, "49% C 2p, 28% N 2p"], [15.2, 26.8, 6, "53% C 2p, 26% H 1s"], [15.6, 27.2, 2, "49% C 2p, 24% H 1s"], [19.6, 40.7, 4, "32% H 1s, 24% C 2p"], [22.7, 37.7, 4, "48% C 2s, 32% H 1s"], [26.7, 47.1, 4, "38% N 2s, 28% C 2s"], [31.7, 35.8, 6, "95% Y 4p"], [53.1, 24.4, 2, "97% Y 4s", "DFT's"], [280.0, 435.6, 8, "99% C 1s", "DFT's"], [391.0, 601.4, 4, "100% N 1s", "DFT's"]], "BEB_cross_section_Å²": {"10 eV": 1.03, "12 eV": 2.55, "15 eV": 5.13, "20 eV": 10.3, "30 eV": 17.2, "50 eV": 22.5, "70 eV": 23.5, "100 eV": 22.6, "200 eV": 17.6, "500 eV": 10.2, "1000 eV": 6.17}, "its_peak": {"eV": 70, "Å²": 23.5}, "BEB_rate_coefficient_for_Maxwellian_electrons_m³_per_s": {"kT = 2 eV": 1.3e-15, "kT = 3 eV": 7.9e-15, "kT = 5 eV": 4.1e-14, "kT = 10 eV": 1.8e-13}, "agreement": "Its first level, at 8.01 eV, is 2% above ωB97M-V's vertical ionisation energy. Its peak is 13% above that on Hartree–Fock's levels, and its rate at kT = 3 eV is 28% above theirs."}, "in_ωB97M-V": {"dipole_moment_D": 1.93, "mean_polarisability_Å³": 17.7}, "atoms_in_ωB97X-D3(BJ)_Å": "Y 0.000 0.000 0.000; H -1.078 1.541 0.785; C 0.511 1.426 -2.614; N 0.810 0.166 -1.962; C 1.603 -0.715 -2.790; H 1.425 2.000 -2.873; H -0.096 2.075 -1.949; H -0.069 1.296 -3.550; H 1.808 -1.662 -2.262; H 2.582 -0.269 -3.061; H 1.092 -0.972 -3.741; C 1.024 -3.001 0.905; N 0.322 -1.762 1.151; C -0.289 -1.718 2.466; H 1.476 -2.997 -0.102; H 0.354 -3.883 0.963; H 1.844 -3.172 1.633; H -1.042 -2.518 2.614; H -0.814 -0.752 2.620; H 0.453 -1.811 3.285", "run_times": ["ωB97X-D3(BJ) relaxations of a neutral species, with its vibrations, and its single points in four functionals and with spin–orbit coupling, and its ions at that structure, its Hartree–Fock orbitals and its dipole in small fields, in PySCF (20 atoms): 1,306 s on 8 vCPUs (AMD EPYC).", "ωB97X-D3(BJ) single points of a neutral and its cation, with the neutral's Hartree–Fock orbitals and G0W0 levels, in PySCF (20 atoms): 131 s on 8 vCPUs (AMD EPYC)."]}